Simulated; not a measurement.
{"title": "Solution and diffusion of F in amorphous Ir₄₅Ta₅₅", "host": "amorphous Ir₄₅Ta₅₅", "guest": "F", "method": "Plane-wave PAW DFT in VASP 6.6.1, as means over periodic cells of 100 to 120 atoms that learned potentials quenched. The learned potential PET-MAD-S 1.6 mapped the guest's sites and hops. r²SCAN chose among them, and relaxed the lowest site and the highest saddle. PBEsol and RPBE are single points on those structures, scaled to their own volumes of the host, and may themselves prefer others. The searches, relaxations and vibrations used 400 eV, the k-point (¼, ¼, ¼), Gaussian smearing of 0.15 eV and, for most elements, cheaper PAW files. The final single points used 500 eV, a shifted 2×2×2 mesh and smearing of 0.1 eV, extrapolated to none, with the files F_GW_new, Ta_pv, Ir. Atoms were moved without spin. r²SCAN's final run was repeated from starting moments for the glass alone, and for another structure if that or a rough test of its own gained over 0.01 eV. The lower counts, and the other methods have no spin. r²SCAN favours moments, so a few μB in a cell needn't mean that the real glass is magnetic. The potential's own forces on the glass alone were subtracted from it, and we added weak springs against the glass's rearrangements, which it puts too low. Sites and tops were ranked by DFT's single points, less the potential's estimate of their further relaxation, and it also chose the steps of DFT's relaxations. The highest saddle was converged on DFT's forces, has a negative curvature along its mode, and was relaxed to both sides. The energies of the other sites and tops are r²SCAN's single points at structures that the potential relaxed, and so are too high, and can lie over the converged saddle. The chain's neighbours and jumps are all the potential's, and its sample of places is spread evenly over the potential's ranking.", "lab_check": "This sort of case hasn't been checked against measurements. For H in metallic glasses, the same calculation mostly gave barriers that were too high, by 30 to 80%, and too low a D.", "known_errors": "Six cells with H, O or F were repeated in r²SCAN in four ways: on a 3×3×3 mesh, at 600 eV with more exact PAW files, relaxed on the final settings, and in a second program (our DFT code). The activation energy of diffusion moved by at most 0.08 eV or 6%, and the solution energy by at most 0.03 eV or 14% for H, and 0.11 eV or 3% for O and F. The search can err by more. A harder map, from another seed, changed neither energy in three cells with H. In six with O or F it left the solution energy alone, and changed the activation energy by −7 to +3%, or once by −13% through a fall of the glass's own. In three with Cl it moved the solution energy by −0.9 to +0.2 eV (up to 70%), and the activation energy by −8 to +39%. Relaxing four more sites in DFT gave a lower total energy in 2 of 12 cells with O or F, by 8 and 24% of the activation energy, perhaps through falls of the glass's own. No other guest had these tests. They came before a further search, with the guest in each host atom's place, which a cell names if it had it. Between the cells of one glass, the activation energy of diffusion has a standard deviation of about 15%. The solution energy's is 0.06 eV for H in alloys and 0.2 eV in nitrides and carbides (of a typical 0.4 eV), 0.2 to 0.3 eV for N, O and F (about 10%), 0.3 to 0.4 eV for B, C and Cl (35 to 50%), and 0.2, 0.45 and 0.7 eV for He, S and Ar (about 20%). Br's is 0.7 eV, as large as its typical value. A smaller difference between two hosts may be chance.", "the_host": {"cells": "3 periodic cells with no surface, chosen from four or five for a low energy and no strong Bragg peak, though so small a cell can be partly ordered or demixed. Learned potentials quenched them from the melt (NEP89, under 1 GPa, at about 40 and 100 K/ps; PET-MAD-S 1.6 at about 70 K/ps). The learned PET-MAD-S 1.6 annealed each briefly and kept whichever of 630 or more local disturbances, swaps of unlike atoms among them, lowered it, and r²SCAN relaxed it to about zero stress, in our DFT code, which also gave its density and modulus. Such a glass can still settle further, and a deposited film can be more porous, less pure or crystalline.", "atoms_in_a_cell": {"Ir": 45, "Ta": 55}, "density_g_cm3": 18.39, "rough_bulk_modulus_GPa": 260.0}, "definitions": "The guest is one added, neutral atom in a cell of fixed size. No atom is taken out, so a slow reaction with the film could end lower. Its solution energy is that of the lowest site found, over the glass and one atom's share of F₂ gas, in the same method. The activation energy of permeation is that of the highest saddle on the lowest chain of hops found that repeats without end, in whichever direction is easiest, from the same zero, and can be negative. That of diffusion is the difference of the two. Both are for a dilute guest that has found the lowest site, with no pores, surfaces or other guests, and none of the three includes vibrations. A chain restores the glass once in each period, so any easier way that leaves it changed, as by trading places with its atoms, is missed. Sites at which the potential shows that the glass has had a fall of its own aren't used. Where DFT still finds that the glass's moves at the site or the saddle lower it without the guest, that energy counts from the lower glass. The guest's own damage can hide such a fall, and none is taken out of the total energies of the chain and the other places. Vibrations are the guest's own, harmonic, with the host held, and at the saddle the two highest count. All three can be real there, since the unstable mode also moves the host. A zero-point term is to be added to its energy. D can be off by several orders of magnitude, and by most when cold. It's the chain's mean squared jump times the quantum harmonic rate from the lowest site over the highest saddle, with no tunnelling, no other sites filled and no other saddles. Its mean over the cells is geometric. A partial volume comes from the rise in pressure and the host's rough bulk modulus, and so does the estimated change at a relaxed volume, which isn't included in any value. Neighbours are at most 15% farther than the nearest atom, or 28% once each distance is divided by the sum of the two covalent radii. atoms_near gives the x, y and z from the guest, in Å, of the atoms within 3.4 Å. Charges are Bader's.", "means_over_the_cells": {"solution_energy_eV": {"r²SCAN": -2.86, "PBEsol": -2.66, "RPBE": -2.21}, "activation_energy_of_permeation_eV": {"PBEsol": -0.31, "RPBE": -0.01}, "activation_energy_of_diffusion_eV": {"r²SCAN": 2.33, "PBEsol": 2.36, "RPBE": 2.2}, "zero-point_terms_eV": {"r²SCAN": {"solution_energy": 0.03, "activation_energy_of_permeation": 0.02, "activation_energy_of_diffusion": -0.01}}, "log10_of_D_in_m²_per_s": {"25 °C": {"r²SCAN": -46.2, "PBEsol": -46.6, "RPBE": -43.9, "spread": 2.7}, "100 °C": {"r²SCAN": -38.2, "PBEsol": -38.6, "RPBE": -36.5, "spread": 2.1}, "400 °C": {"r²SCAN": -24.2, "PBEsol": -24.4, "RPBE": -23.2, "spread": 1.2}}, "log10_of_the_ideal_gas's_pressure_in_bar_that_half_fills_the_lowest_site": {"25 °C": {"r²SCAN": -87.3, "PBEsol": -80.5, "RPBE": -65.1, "spread": 22.2}, "100 °C": {"r²SCAN": -68.0, "PBEsol": -62.5, "RPBE": -50.2, "spread": 17.7}, "400 °C": {"r²SCAN": -33.8, "PBEsol": -30.8, "RPBE": -24.0, "spread": 9.8}}}, "methods_agree_on_the_sign_of": {"solution_energy": true, "activation_energy_of_permeation": true}, "methods'_spread_as_a_%_of_the_activation_energy_of_diffusion": 7, "by_cell": {"cell 1": {"search": "On the potential, 220 starts, 100 shakes of the lower sites and 199 rough paths gave sites at 89 places over 1 Å apart, and 19 saddles. No saddles were found to join 2 of the paths that were refined, which count by their highest points. In its further search for the lowest site, 500 starts had the guest in a host atom's place, and that atom in a hole beside it.", "solution_energy_eV": {"r²SCAN": -3.06, "PBEsol": -2.75, "RPBE": -2.32}, "activation_energy_of_permeation_eV": {"PBEsol": -0.14, "RPBE": 0.12}, "activation_energy_of_diffusion_eV": {"r²SCAN": 2.71, "PBEsol": 2.61, "RPBE": 2.44}, "r²SCAN": {"lowest_site": {"neighbours_Å": "Ta 2.12, Ta 2.13, Ta 2.15, Ta 2.67", "charge_e": -0.82, "cell's_moment_μB": {"with_the_guest": 0.0, "glass_alone": 0.0}, "wavenumbers_per_cm": "321, 345, 436", "partial_volume_Å³": 5.9, "estimated_change_at_a_relaxed_volume_eV": -0.06, "host's_largest_move_Å": "Ta 0.32", "without_the_guest": "the glass relaxes back", "atoms_near": "Ta 0.15 -2.11 0.12; Ta 0.40 0.83 1.92; Ta -2.14 0.18 0.21; Ta 1.27 0.95 -2.15; Ir 0.30 -1.47 -2.57; Ir -1.39 -1.33 2.34; Ir 1.19 2.79 0.00; Ta 2.91 0.99 0.17; Ir -1.35 2.59 1.05; Ir -2.13 -1.79 -1.59; Ta -1.69 0.55 -2.87; Ir -0.80 2.77 -1.77"}, "highest_saddle": {"neighbours_Å": "Ta 2.04, Ta 2.09, Ta 2.26", "charge_e": -0.82, "cell's_moment_μB": {"with_the_guest": 0.0, "glass_alone": 0.0}, "wavenumbers_per_cm": "148, 355, 474", "partial_volume_Å³": 11.4, "estimated_change_at_a_relaxed_volume_eV": -0.14, "host's_largest_move_Å": "Ta 0.77", "without_the_guest": "the glass relaxes back", "atoms_near": "Ta -1.53 1.11 -0.78; Ta 0.25 -1.96 -0.66; Ta 2.08 0.39 -0.80; Ir 1.99 -0.91 1.43; Ir 1.36 2.31 0.76; Ta -1.15 -1.65 1.99; Ta -0.83 1.57 2.47; Ir -1.54 -0.98 -2.50; Ir -2.85 0.15 1.68; Ir 0.39 2.75 -1.94"}, "total_energies_over_the_lowest_site's_on_the_searches'_settings_eV": {"an_even_sample_of_the_places": [["5 Ta", 1.07], ["3 Ta", 1.54], ["3 Ta", 1.8], ["4 Ta", 1.7], ["4 Ta", 2.08], ["4 Ta", 2.27], ["4 Ta", 2.32], ["2 Ir, 3 Ta", 2.98], ["1 Ir, 2 Ta", 3.2], ["1 Ir, 3 Ta", 3.68]], "one_period_of_the_chain": [{"from": "4 Ta", "site_eV": 1.7, "jump_Å": 2.2, "through": "2 Ta", "converged_saddle_eV": 2.57}, {"from": "3 Ta", "site_eV": 2.19, "jump_Å": 0.6, "through": "4 Ta", "top_eV": 2.14}, {"from": "4 Ta", "site_eV": 2.03, "jump_Å": 0.8, "through": "4 Ta", "top_eV": 2.15}, {"from": "4 Ta", "site_eV": 1.89, "jump_Å": 0.8, "through": "5 Ta", "top_eV": 1.81}, {"from": "4 Ta", "site_eV": 1.56, "jump_Å": 2.4, "through": "4 Ta", "top_eV": 2.51}, {"from": "5 Ta", "site_eV": 0.32, "jump_Å": 2.0, "through": "4 Ta", "top_eV": 0.59}, {"from": "4 Ta", "site_eV": 0.09, "jump_Å": 1.3, "through": "4 Ta", "top_eV": 1.09}, {"from": "3 Ta", "site_eV": 1.13, "jump_Å": 2.6, "through": "3 Ta", "top_eV": 2.05}, {"from": "4 Ta", "site_eV": 1.17, "jump_Å": 3.0, "through": "1 Ir, 4 Ta", "top_eV": 2.26}, {"from": "1 Ir, 3 Ta", "site_eV": 1.43, "jump_Å": 1.4, "through": "1 Ir, 2 Ta", "top_eV": 2.64}, {"from": "1 Ir, 2 Ta", "site_eV": 2.63, "jump_Å": 1.0, "through": "1 Ir, 3 Ta", "top_eV": 2.68}, {"from": "1 Ir, 3 Ta", "site_eV": 2.49, "jump_Å": 1.2, "through": "1 Ir, 3 Ta", "top_eV": 2.48}, {"from": "3 Ta", "site_eV": 1.75, "jump_Å": 2.3, "through": "4 Ta", "top_eV": 2.55}]}}}, "cell 2": {"search": "On the potential, 220 starts, 100 shakes of the lower sites and 270 rough paths gave sites at 98 places over 1 Å apart, and 64 saddles. No saddles were found to join 7 of the paths that were refined, which count by their highest points. In its further search for the lowest site, 500 starts had the guest in a host atom's place, and that atom in a hole beside it.", "solution_energy_eV": {"r²SCAN": -2.73, "PBEsol": -2.33, "RPBE": -2.08}, "activation_energy_of_permeation_eV": {"r²SCAN": -0.46, "PBEsol": -0.26, "RPBE": 0.1}, "activation_energy_of_diffusion_eV": {"r²SCAN": 2.27, "PBEsol": 2.08, "RPBE": 2.18}, "r²SCAN": {"lowest_site": {"neighbours_Å": "Ta 2.13, Ta 2.22, Ta 2.22", "charge_e": -0.82, "cell's_moment_μB": {"with_the_guest": 0.0, "glass_alone": 0.0}, "wavenumbers_per_cm": "211, 312, 377", "partial_volume_Å³": 11.4, "estimated_change_at_a_relaxed_volume_eV": -0.13, "host's_largest_move_Å": "Ir 2.10", "without_the_guest": "the glass relaxes to another state, at +0.27 eV on the searches' settings", "atoms_near": "Ta -0.23 1.22 1.73; Ta 2.15 0.38 -0.40; Ta -1.72 -1.25 0.64; Ir 1.21 -2.15 -1.45; Ir 0.79 0.10 -2.78; Ta 1.05 -2.44 1.26; Ir -2.61 1.37 -0.16; Ta -1.56 0.82 -2.46; Ir 2.08 -0.41 2.19"}, "highest_saddle": {"neighbours_Å": "Ta 2.03, Ta 2.12, Ta 2.15, Ta 2.40", "charge_e": -0.85, "cell's_moment_μB": {"with_the_guest": 0.0, "glass_alone": 0.0}, "wavenumbers_per_cm": "50i, 416, 510", "partial_volume_Å³": 10.0, "estimated_change_at_a_relaxed_volume_eV": -0.11, "host's_largest_move_Å": "Ta 0.49", "without_the_guest": "the glass relaxes back", "atoms_near": "Ta -1.09 1.67 0.40; Ta 0.50 -0.27 -2.04; Ta 1.32 -0.31 1.67; Ta -1.91 -1.09 0.95; Ir 0.51 -2.64 -0.08; Ta 1.96 2.33 -0.34; Ir -1.55 -2.06 -1.72; Ir -0.62 2.28 -2.17; Ta 2.95 -1.36 -0.71; Ir 0.33 2.35 2.37"}, "total_energies_over_the_lowest_site's_on_the_searches'_settings_eV": {"an_even_sample_of_the_places": [["3 Ta", 1.39], ["4 Ta", 1.1], ["2 Ta", 1.86], ["4 Ta", 1.69], ["3 Ta", 1.82], ["1 Ir, 3 Ta", 1.83], ["4 Ta", 2.28], ["1 Ir, 2 Ta", 2.33], ["1 Ir, 3 Ta", 3.03], ["2 Ta", 3.71]], "one_period_of_the_chain": [{"from": "4 Ta", "site_eV": 0.96, "jump_Å": 1.6, "through": "4 Ta", "converged_saddle_eV": 2.11}, {"from": "4 Ta", "site_eV": 2.19, "jump_Å": 1.5, "through": "4 Ta", "top_eV": 2.19}, {"from": "4 Ta", "site_eV": 1.32, "jump_Å": 0.0, "through": "4 Ta", "top_eV": 1.35}, {"from": "4 Ta", "site_eV": 1.5, "jump_Å": 1.5, "through": "3 Ta", "top_eV": 2.19}, {"from": "4 Ta", "site_eV": 1.69, "jump_Å": 0.1, "through": "4 Ta", "top_eV": 1.55}, {"from": "4 Ta", "site_eV": 1.54, "jump_Å": 1.2, "through": "4 Ta", "top_eV": 1.74}, {"from": "4 Ta", "site_eV": 1.69, "jump_Å": 0.9, "saddle": "none on the potential"}, {"from": "4 Ta", "site_eV": 1.45, "jump_Å": 0.2, "through": "4 Ta", "top_eV": 1.49}, {"from": "4 Ta", "site_eV": 1.26, "jump_Å": 2.4, "through": "3 Ta", "top_eV": 2.26}, {"from": "4 Ta", "site_eV": 1.96, "jump_Å": 1.9, "through": "1 Ir, 2 Ta", "top_eV": 2.46}, {"from": "3 Ta", "site_eV": 1.68, "jump_Å": 0.0, "saddle": "none on the potential"}, {"from": "1 Ir, 3 Ta", "site_eV": 1.56, "jump_Å": 1.7, "through": "3 Ta", "top_eV": 1.69}, {"from": "5 Ta", "site_eV": 1.16, "jump_Å": 1.4, "through": "4 Ta", "top_eV": 1.71}, {"from": "4 Ta", "site_eV": 1.68, "jump_Å": 1.3, "through": "4 Ta", "top_eV": 1.85}, {"from": "4 Ta", "site_eV": 1.35, "jump_Å": 2.2, "through": "4 Ta", "top_eV": 2.29}, {"from": "4 Ta", "site_eV": 1.21, "jump_Å": 3.0, "through": "4 Ta", "rough_path's_top_eV": 2.03}, {"from": "4 Ta", "site_eV": 0.89, "jump_Å": 1.2, "through": "3 Ta", "top_eV": 1.27}, {"from": "4 Ta", "site_eV": 0.96, "jump_Å": 1.8, "through": "1 Ta", "top_eV": 2.0}, {"from": "3 Ta", "site_eV": 1.68, "jump_Å": 1.9, "through": "2 Ta", "top_eV": 1.94}, {"from": "2 Ta", "site_eV": 1.85, "jump_Å": 2.3, "through": "2 Ir, 5 Ta", "top_eV": 2.44}, {"from": "3 Ta", "site_eV": 1.61, "jump_Å": 2.0, "through": "3 Ta", "top_eV": 1.99}, {"from": "4 Ta", "site_eV": 1.43, "jump_Å": 1.3, "through": "4 Ta", "top_eV": 1.38}, {"from": "4 Ta", "site_eV": 0.78, "jump_Å": 0.0, "through": "4 Ta", "top_eV": 0.87}, {"from": "4 Ta", "site_eV": 1.18, "jump_Å": 0.2, "saddle": "none on the potential"}, {"from": "4 Ta", "site_eV": 1.32, "jump_Å": 2.2, "through": "3 Ta", "top_eV": 2.17}, {"from": "3 Ta", "site_eV": 1.46, "jump_Å": 1.2, "through": "2 Ta", "top_eV": 1.8}, {"from": "3 Ta", "site_eV": 1.78, "jump_Å": 1.4, "through": "3 Ta", "top_eV": 1.89}, {"from": "3 Ta", "site_eV": 1.62, "jump_Å": 2.5, "through": "2 Ta", "top_eV": 2.34}, {"from": "4 Ta", "site_eV": 1.34, "jump_Å": 0.7, "through": "5 Ta", "top_eV": 1.32}, {"from": "4 Ta", "site_eV": 1.1, "jump_Å": 0.0, "saddle": "none on the potential"}]}}}, "cell 3": {"search": "On the potential, 220 starts, 100 shakes of the lower sites and 315 rough paths gave sites at 99 places over 1 Å apart, and 40 saddles. No saddles were found to join 11 of the paths that were refined, which count by their highest points. In its further search for the lowest site, 500 starts had the guest in a host atom's place, and that atom in a hole beside it.", "solution_energy_eV": {"r²SCAN": -2.8, "PBEsol": -2.9, "RPBE": -2.22}, "activation_energy_of_permeation_eV": {"PBEsol": -0.53, "RPBE": -0.26}, "activation_energy_of_diffusion_eV": {"r²SCAN": 2.01, "PBEsol": 2.37, "RPBE": 1.97}, "r²SCAN": {"lowest_site": {"neighbours_Å": "Ta 2.08, Ta 2.13, Ta 2.17", "charge_e": -0.8, "cell's_moment_μB": {"with_the_guest": 0.0, "glass_alone": 0.0}, "wavenumbers_per_cm": "324, 368, 440", "partial_volume_Å³": 0.0, "estimated_change_at_a_relaxed_volume_eV": 0.0, "host's_largest_move_Å": "Ir 2.67", "without_the_guest": "the glass relaxes to another state, at +0.36 eV on the searches' settings", "atoms_near": "Ta 1.10 -0.78 1.59; Ta -0.34 -1.66 -1.29; Ta -2.09 -0.18 0.57; Ir -0.35 2.12 2.00; Ir -2.08 0.24 -2.11; Ir 2.41 1.48 1.12; Ir 0.34 0.98 -2.88; Ta 0.66 2.99 -0.50; Ir -0.86 -2.83 1.09; Ir -1.10 -0.54 2.93; Ta 2.54 1.33 -1.63; Ir -2.17 2.50 -0.24"}, "highest_saddle": {"neighbours_Å": "Ta 2.06, Ta 2.07, Ta 2.10, Ta 2.43", "charge_e": -0.85, "cell's_moment_μB": {"with_the_guest": 0.0, "glass_alone": 0.0}, "wavenumbers_per_cm": "47i, 473, 519", "partial_volume_Å³": 12.6, "estimated_change_at_a_relaxed_volume_eV": -0.16, "host's_largest_move_Å": "Ta 0.45", "without_the_guest": "the glass relaxes back", "atoms_near": "Ta -1.39 1.14 -1.00; Ta 2.00 0.11 -0.49; Ta -0.52 -1.77 1.00; Ta 0.54 1.40 1.92; Ir 1.77 -0.95 2.19; Ta 0.09 -0.98 -2.82; Ir -2.98 -0.78 0.28; Ta 1.55 2.98 -0.18"}, "total_energies_over_the_lowest_site's_on_the_searches'_settings_eV": {"an_even_sample_of_the_places": [["4 Ta", 0.98], ["4 Ta", 1.06], ["1 Ir, 3 Ta", 1.33], ["4 Ta", 1.26], ["4 Ta", 1.66], ["1 Ir, 3 Ta", 2.14], ["3 Ta", 2.05], ["2 Ir, 3 Ta", 2.48], ["1 Ir, 3 Ta", 2.83], ["2 Ir, 2 Ta", 3.13]], "one_period_of_the_chain": [{"from": "4 Ta", "site_eV": 0.77, "jump_Å": 2.4, "through": "4 Ta", "converged_saddle_eV": 1.68}, {"from": "4 Ta", "site_eV": 0.62, "jump_Å": 1.2, "through": "4 Ta", "top_eV": 0.78}, {"from": "4 Ta", "site_eV": 0.71, "jump_Å": 1.8, "through": "3 Ta", "top_eV": 1.67}, {"from": "4 Ta", "site_eV": 1.31, "jump_Å": 1.1, "through": "5 Ta", "top_eV": 1.39}, {"from": "4 Ta", "site_eV": 1.09, "jump_Å": 0.5, "through": "4 Ta", "top_eV": 1.1}, {"from": "4 Ta", "site_eV": 1.07, "jump_Å": 0.1, "through": "4 Ta", "top_eV": 1.07}, {"from": "4 Ta", "site_eV": 1.09, "jump_Å": 2.4, "through": "3 Ta", "top_eV": 1.9}, {"from": "1 Ir, 3 Ta", "site_eV": 1.33, "jump_Å": 1.7, "through": "1 Ir, 3 Ta", "top_eV": 1.52}, {"from": "4 Ta", "site_eV": 0.45, "jump_Å": 2.3, "through": "2 Ta", "top_eV": 1.81}, {"from": "4 Ta", "site_eV": 1.03, "jump_Å": 1.5, "through": "5 Ta", "top_eV": 1.17}, {"from": "4 Ta", "site_eV": 0.98, "jump_Å": 1.7, "saddle": "none on the potential"}, {"from": "3 Ta", "site_eV": 1.77, "jump_Å": 2.5, "through": "2 Ta", "rough_path's_top_eV": 2.05}, {"from": "4 Ta", "site_eV": 0.58, "jump_Å": 0.1, "through": "4 Ta", "top_eV": 0.63}]}}}}, "doubts": ["Some of these results are doubtful; see the notes after them."], "notes_on_the_results": {"doubts": ["In cell 2, at the lowest site one of the host's Ir atoms has moved 2.1 Å, to another place. The search can miss lower sites of that sort, and the way to this one wasn't calculated.", "In cell 3, at the lowest site one of the host's Ir atoms has moved 2.7 Å, to another place. The search can miss lower sites of that sort, and the way to this one wasn't calculated."]}, "run_times": ["r²SCAN relaxation of the glass alone, in VASP, 3 runs (100 atoms): 450 to 619 s each on 16 vCPUs (Intel Xeon).", "a map of the guest's sites and hops on the learned potential PET-MAD-S 1.6, 3 runs (101 atoms): 2,250 to 4,649 s each on 32 vCPUs (AMD EPYC, Intel Xeon).", "r²SCAN single points, relaxations and vibrations at the guest's sites, in VASP, 6 runs (101 atoms): 380 to 3,152 s each on 32 vCPUs (AMD EPYC, Intel Xeon).", "final r²SCAN single point without spin, in VASP, 12 runs (100 to 101 atoms): 1,118 to 1,907 s each on 32 vCPUs (AMD EPYC, Intel Xeon).", "final r²SCAN single point with spin, in VASP, 3 runs (100 atoms): 1,900 to 2,514 s each on 32 vCPUs (AMD EPYC, Intel Xeon).", "r²SCAN single points with and without spin, in VASP, 9 runs (101 atoms): 667 to 1,231 s each on 16 vCPUs (AMD EPYC, Intel Xeon).", "final PBEsol single point without spin, in VASP, 12 runs (100 to 101 atoms): 410 to 812 s each on 32 vCPUs (AMD EPYC, Intel Xeon).", "final RPBE single point without spin, in VASP, 12 runs (100 to 101 atoms): 375 to 651 s each on 32 vCPUs (AMD EPYC, Intel Xeon).", "r²SCAN relaxation of the glass with its guest taken out, in VASP, 13 runs (100 atoms): 669 to 3,371 s each on 16 vCPUs (AMD EPYC, Intel Xeon).", "r²SCAN single points, saddles and vibrations along the guest's chains of hops, in VASP, 3 runs (101 atoms): 6,450 to 10,744 s each on 32 vCPUs (Intel Xeon).", "the guest in the host's atoms' places, on the learned potential PET-MAD-S 1.6, 3 runs (101 atoms): 748 to 1,128 s each on 32 vCPUs (AMD EPYC, Intel Xeon).", "r²SCAN single points of the guest's gas or crystal, in VASP (2 atoms): 250 s on 16 vCPUs (Intel Xeon).", "PBEsol single points of the guest's gas or crystal, in VASP (2 atoms): 228 s on 16 vCPUs (AMD EPYC).", "RPBE single points of the guest's gas or crystal, in VASP (2 atoms): 241 s on 16 vCPUs (AMD EPYC)."]}